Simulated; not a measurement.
{"formula": "SrGa2O4", "space_group": "P2_1", "property": "effective masses", "method": {"name": "r²SCAN without spin–orbit coupling or phonons, as the bare bands' conductivity masses, averaged over each edge's carriers at 300 K", "program": "The DFT code and BoltzTraP2 26.3.1", "known_error": "We have no test on bands as narrow as its holes', whose masses depend strongly on the functional, and whose real carriers often hop as small polarons, while in our tests the electrons' masses of 12 semiconductors were 8% off HSE06's."}, "notes": ["A carrier's mass is the harmonic mean over directions.", "The distance to the next band is the least at one k-point, among the states within 0.1 eV of the edge.", "A density-of-states mass gives the effective density of states at 300 K, and can lie under the conductivity mass where a band isn't parabolic.", "The remaining notes are on the crystal's structure and ground state.", "The gap in r²SCAN is typically 20 to 30% too narrow, by our tests."], "caution": "The crystal's structure or ground state is in some doubt; see the notes after the results.", "structure": {"cell": {"a": 5.316, "b": 8.984, "c": 8.496, "beta": 93.77}, "sites": [["Sr", "2a", 0.1964, 0, 0.0361], ["Sr", "2a", 0.2459, 0.008, 0.49], ["Ga", "2a", 0.1927, 0.6756, 0.3242], ["Ga", "2a", 0.2239, 0.6726, 0.7159], ["Ga", "2a", 0.2694, 0.3449, 0.2024], ["Ga", "2a", 0.2942, 0.333, 0.8094], ["O", "2a", 0.0627, 0.7931, 0.852], ["O", "2a", 0.0894, 0.4841, 0.7298], ["O", "2a", 0.0961, 0.7361, 0.5201], ["O", "2a", 0.1165, 0.1568, 0.7898], ["O", "2a", 0.3419, 0.4925, 0.3469], ["O", "2a", 0.3694, 0.4075, 0.0103], ["O", "2a", 0.3944, 0.8293, 0.2699], ["O", "2a", 0.4293, 0.1685, 0.2643]], "relaxed_in": "r²SCAN", "starting_structure": "a guess, made by putting other elements into another crystal's structure, and relaxing or resizing it with learned potentials"}, "values": {"electron_mass_mₑ": 0.38, "electron_masses_by_direction_mₑ": {"at 11° from the normal to the ab plane": 0.4, "across that direction": 0.37}, "electron_density_of_states_mass_mₑ": 0.38, "effective_density_of_conduction_states_at_300_K_per_cm3": 5.8e+18, "conduction_bottom_at": "Γ", "distance_to_the_next_conduction_band_eV": 2.07, "hole_mass_mₑ": 6.4, "hole_masses_by_direction_mₑ": {"at 2° from [10−1]": 4.4, "at 28° from [101]": 8.0, "along b": 8.6}, "hole_density_of_states_mass_mₑ": 5.6, "effective_density_of_valence_states_at_300_K_per_cm3": 3.3e+20, "valence_top_at": "Γ", "distance_to_the_next_valence_band_eV": 0.0}, "ground_state": {"method": "r²SCAN", "program": "dft", "energy_above_hull_meV_per_atom": 7, "magnetic_order": "none"}, "notes_on_the_results": {"notes": ["The remaining notes are on the crystal's structure and ground state.", "The crystal lies 7 meV per atom above another structure of this formula, one from the Materials Project in space group P2_1/c."]}, "run_times": {"this_property": ["r²SCAN single point with band energies, 5 runs (28 atoms, 24 k-points): from 29 s (bands at 48 k-points) to 82 s (bands at 320 k-points) on 16 vCPUs (AMD EPYC), summing to 4.9 min.", "r²SCAN single point with band energies (28 atoms, 24 k-points, bands at 5 k-points): 27 s on 4 vCPUs (AMD EPYC).", "BoltzTraP2, band interpolation and Boltzmann transport (28 atoms, 11 bands, 337 irreducible k-points): 31 s on 4 vCPUs (AMD EPYC).", "Together these used 82 vCPU-minutes."]}}